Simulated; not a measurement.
{"property": "formation energy and charge levels of a defect in a 2D semiconductor or insulator", "host": "monolayer InSe (GaSe type)", "formula": "InSe", "defect": "Sn on a site of In beside an adatom of H", "symbol": "Sn_In–H_ad", "series": ["Atoms on a site of In, beside an adatom of H, in monolayer InSe, with what is put in changing", "Monolayers with Sn on the site of a cation beside H as an adatom, with the host changing"], "method": "Plane-wave PAW DFT in our DFT code, on a free-standing monolayer that repeats only in its plane, with no symmetry and no vibrations. r²SCAN+rVV10 made 115 rough relaxations in a cell of 36 sites at one k-point, from different sites, remade bonds, random moves and net spins, and from the lowest neutral shapes among 120 relaxations in a learned potential. The search had no starts from the learned potential PET-MAD. In 3,051 other cases its starts gave a neutral form over 0.1 eV (4% of a typical gap) below the other first starts' in 1.0%, and such a form of another defect in 2.4%. That test covered only neutral states. r²SCAN+rVV10 relaxed the lowest few at each charge in the main cell of 144 sites at Γ, and HSE06, which has no dispersion here, relaxed the lowest few of those, and each charge's shape at the next. r²SCAN+rVV10 also tried HSE06's lowest. rev-vdW-DF2 relaxed only r²SCAN+rVV10's lowest, or failing that HSE06's. Each of these three functionals has its own lattice, which is held. Forces were brought under 0.025 eV/Å. The charges from −2 to +2 were tried. The screened hybrid is a single point on HSE06's structure. It is r²SCAN with a share of exact exchange that follows the sheet's calculated screening, from 14% at short range to 100% at long range. Spin–orbit coupling is only in the values that name it, which are single points with any moment along the normal. Each listed charge's lowest state in the main cell was tested by our DFT code's search for lower electronic states. A charged cell is corrected to a lone defect by our own form of the dielectric-slab correction (after Komsa and others, Phys. Rev. X 4, 031044), with r²SCAN+rVV10's static polarisabilities and the far atoms' potentials.", "lab_check_and_known_error": "This kind missed its lab check for levels, sites and ionisation energies, and passed it for the type of doping. The levels were measured by tunnelling in Mo and W dichalcogenides on substrates, while these sheets are free, and are themselves uncertain by 0.1 to 0.35 eV. With spin–orbit shifts added, HSE06's one-electron levels missed 21 measured depths by 0.30 eV on average (14% of the gap, against a mark of 10%), mostly by being shallower, and ordered 87% of clearly different pairs rightly. Its charge transition levels missed 12 by 0.29 eV (15%), the screened hybrid's by 0.27 (14%), and both ordered only 55% rightly. HSE06 had the measured type of doping in 24 of 26 cases, and the site, shape or spin in 10 of 14, some of them measured on thicker crystals, and two hosts' ionisation energies missed by 3% on average. Before doubtful measurements were set aside those were 25 of 29, 10 of 15 and, for three hosts, 6%. No formation energy was checked against a measurement. In r²SCAN+rVV10, and mostly in Mo and W dichalcogenides, a cell about twice as large moved formation energies and levels by 0.02 eV on average (under 1% of the mean energy or gap), though a shallow carrier's can move by 0.2. In that functional VASP repeated 49 formation energies to 0.02 eV on average (0.7% of their mean size), and 99 levels to under 0.01 eV (0.3% of the gap). In 59 cases from across this kind, a search with three times the starts found an HSE06 state that was over 0.1 eV lower (4% of a typical gap) at 10 of 195 charges, by up to 0.85 eV, though at none in a Mo or W dichalcogenide.", "definitions": "A defect counts as named while its guests stay near their sites and no other atom leaves its own by most of a bond. Other defects of the same atoms, such as swaps, weren't searched in full. Charge transition levels are thermodynamic, between the lowest shapes and spins found at each charge, and include the weakly screened energy of charging a sheet in vacuum. Of the band gaps, only the screened hybrid's and G₀W₀'s have that energy too, so a level just beyond another method's edge (a negative depth) can be inside a free sheet's gap. The screened hybrid's depths can be a few tenths of an eV too large, as its gap is mostly wider than G₀W₀'s and lacks spin–orbit coupling. A substrate or a dielectric would narrow the gap, and make donors and acceptors shallower. A carrier spreads over the cell if its mean weight on the outer half of the atoms is over 60% of that on all. A charge that is only such a carrier isn't counted, and a method that doesn't hold a charge has no value for its levels. A defect that is positive at mid-gap acts as a donor, and one that is negative as an acceptor, while a neutral one may still be a deep trap. There two charges are given where a level lies within 0.1 eV, and a neutral defect's spread carrier counts as given up. The screening length is 2π times the in-plane polarisability. One-electron levels are Kohn–Sham eigenvalues above that method's valence band, aligned by the far atoms with no charge correction. They're among the ten bands on either side of the last filled one, less those that spread over the cell. Without spin or spin–orbit coupling each holds two electrons. HSE06's solid reservoirs have r²SCAN+rVV10's cells, which are scaled to its own minimum unless they hold layers, chains or molecules. In a limit that is rich in one of the host's elements, the monolayer sets the other's, and no further compound is considered. A method in which the monolayer is unstable against its elements has no such limits. Heights count from the bent sheet, and nearest atoms are in Å from the defect's middle, with z along the normal. Moments are Hirshfeld's. A small v is a vacancy.", "notes": ["In HSE06 and r²SCAN+rVV10 neutral Sn_In–H_ad is metastable, since the same atoms are lower as another defect, which is described at the end. No barrier between them was calculated, and no other neutral value is of that form.", "In HSE06 the level to the charge -1 lies well inside the conduction band, and isn't listed.", "In r²SCAN+rVV10 the level to the charge -2 lies well inside the conduction band, and isn't listed.", "In the screened hybrid the charge +1 is stable over less than 0.15 eV, which is within the method's error."], "host_values": {"lattice_constants_Å": {"HSE06": [4.039], "r²SCAN+rVV10": [4.007], "rev-vdW-DF2": [4.049]}, "bonds_in_HSE06_Å": {"In–Se": [2.65], "In–In": [2.8]}, "band_gap_eV": {"HSE06": 2.27, "screened hybrid": 3.18, "r²SCAN+rVV10": 2.07, "rev-vdW-DF2": 1.46, "r²SCAN+rVV10 with spin–orbit coupling": 2.05, "G₀W₀ from r²SCAN, on HSE06's structure": 3.02}, "valence_band_from_the_vacuum_eV": {"HSE06": -6.43, "screened hybrid": -6.95, "r²SCAN+rVV10": -6.27, "rev-vdW-DF2": -6.16, "r²SCAN+rVV10 with spin–orbit coupling": -6.24}, "static_screening_length_in_r²SCAN+rVV10_Å": 40.1, "carriers_trapped_by_the_perfect_sheet": {"about": "In the same cells and methods, the sheet with no defect was searched for a pair of holes or of electrons that traps itself, from joined atoms and broken bonds, and in HSE06 for a single carrier, from a few distortions. A positive depth means that they are lower trapped than in the band, and a negative one that the state is metastable. No barrier to trapping was calculated, and none of this was checked against a measurement.", "states": [{"carriers": "a hole", "structure_in_HSE06": "No bond is made or broken. The largest moment is 0.09 μB, on Se.", "transition": "(+1/0)", "above_the_valence_band_eV": {"HSE06": -0.24, "screened hybrid": 0.2}}, {"carriers": "two holes", "structure_in_HSE06": "One In lies 1.09 Å outwards from a site of In, with 3 Se at 2.52 Å. One In lies 1.09 Å outwards from a site of In, with 3 Se at 2.52 Å. Those two sites are 2.80 Å apart, one above the other.", "transition": "(+2/0)", "above_the_valence_band_eV": {"HSE06": -0.41, "screened hybrid": -0.05, "r²SCAN+rVV10": -0.74}}]}, "formation_energy_eV_per_formula_unit": {"HSE06": -1.29, "r²SCAN+rVV10": -1.2, "rev-vdW-DF2": -0.89}}, "formation_energy_when_neutral_eV": {"caution": "Some of these results are doubtful; see the notes after them.", "from α-Sn, H₂ gas and solid In (I4/mmm)": {"HSE06": 1.57, "r²SCAN+rVV10": 1.61, "rev-vdW-DF2": 1.31}, "on the two limits": "They are lower bounds, since a guest's own compounds with the host's elements may form first, which can raise them by several eV.", "In-rich, with Sn from α-Sn and H from H₂ gas": {"HSE06": 1.57, "r²SCAN+rVV10": 1.61, "rev-vdW-DF2": 1.31}, "Se-rich, with Sn from α-Sn and H from H₂ gas": {"HSE06": 0.28, "r²SCAN+rVV10": 0.41, "rev-vdW-DF2": 0.43}, "notes_on_the_results": {"caution": ["At the charge 0 the same atoms were 0.1 eV lower as another defect, in r²SCAN+rVV10, which isn't counted."]}}, "energy_to_part_it_into_its_two_neutral_defects_eV": {"HSE06": 1.64, "r²SCAN+rVV10": 1.57, "rev-vdW-DF2": 1.22}, "charge_with_the_Fermi_level_at_mid_gap": {"HSE06": "0", "screened hybrid": "0", "r²SCAN+rVV10": "0", "rev-vdW-DF2": "0"}, "charges_stable_within_the_gap": {"HSE06": [2, 0], "screened hybrid": [2, 1, 0]}, "charge_transition_levels": [{"transition": "(+2/+1)", "from_the_vacuum_eV": {"HSE06": -5.94, "screened hybrid": -6.06, "r²SCAN+rVV10": -6.02, "rev-vdW-DF2": -6.07, "r²SCAN+rVV10 with spin–orbit coupling": -6.02}, "above_the_valence_band_eV": {"HSE06": 0.5, "screened hybrid": 0.88, "r²SCAN+rVV10": 0.25, "rev-vdW-DF2": 0.09, "r²SCAN+rVV10 with spin–orbit coupling": 0.22}, "below_the_conduction_band_eV": {"HSE06": 1.77, "screened hybrid": 2.3, "r²SCAN+rVV10": 1.83, "rev-vdW-DF2": 1.38, "r²SCAN+rVV10 with spin–orbit coupling": 1.83}, "notes_on_the_results": {"caution": ["In HSE06 the charge +1 is never the lowest (negative U)."]}}, {"transition": "(+1/0)", "caution": "Some of these results are doubtful; see the notes after them.", "from_the_vacuum_eV": {"HSE06": -5.97, "screened hybrid": -6.03, "r²SCAN+rVV10": -5.98, "rev-vdW-DF2": -6.03, "r²SCAN+rVV10 with spin–orbit coupling": -5.97}, "above_the_valence_band_eV": {"HSE06": 0.46, "screened hybrid": 0.92, "r²SCAN+rVV10": 0.29, "rev-vdW-DF2": 0.13, "r²SCAN+rVV10 with spin–orbit coupling": 0.27}, "below_the_conduction_band_eV": {"HSE06": 1.81, "screened hybrid": 2.26, "r²SCAN+rVV10": 1.78, "rev-vdW-DF2": 1.33, "r²SCAN+rVV10 with spin–orbit coupling": 1.78}, "notes_on_the_results": {"caution": ["At the charge 0 the same atoms were 0.1 eV lower as another defect, in r²SCAN+rVV10, which isn't counted. In HSE06 the charge +1 is never the lowest (negative U)."]}}, {"transition": "(+2/0)", "caution": "Some of these results are doubtful; see the notes after them.", "from_the_vacuum_eV": {"HSE06": -5.96, "screened hybrid": -6.04, "r²SCAN+rVV10": -6.0, "rev-vdW-DF2": -6.05, "r²SCAN+rVV10 with spin–orbit coupling": -6.0}, "above_the_valence_band_eV": {"HSE06": 0.48, "screened hybrid": 0.9, "r²SCAN+rVV10": 0.27, "rev-vdW-DF2": 0.11, "r²SCAN+rVV10 with spin–orbit coupling": 0.24}, "below_the_conduction_band_eV": {"HSE06": 1.79, "screened hybrid": 2.28, "r²SCAN+rVV10": 1.8, "rev-vdW-DF2": 1.35, "r²SCAN+rVV10 with spin–orbit coupling": 1.8}, "notes_on_the_results": {"caution": ["At the charge 0 the same atoms were 0.1 eV lower as another defect, in r²SCAN+rVV10, which isn't counted."]}}], "agreement_of_the_methods": "HSE06, r²SCAN+rVV10 and rev-vdW-DF2 agree on the sign of the formation energy from the elements, and span 0.30 eV, or 19% of the largest. HSE06, screened hybrid, r²SCAN+rVV10 and rev-vdW-DF2 agree on its charge at mid-gap. From the vacuum, the 4 functionals' (+2/+1) levels span 0.13 eV, or 6% of HSE06's gap. From the vacuum, the 4 functionals' (+1/0) levels span 0.06 eV, or 3% of HSE06's gap. From the vacuum, the 4 functionals' (+2/0) levels span 0.09 eV, or 4% of HSE06's gap.", "states": [{"charge": 2, "method": "HSE06", "net_spin_μB": 0, "structure": "One Sn lies 0.06 Å sideways from a site of In, with 3 Se at 2.58 (×2) and 2.60 Å and 1 In at 2.86 Å. One H lies 1.03 Å beyond the sheet's outer plane of atoms, in line with a site of Se along the normal, with 1 Se at 1.47 Å. The Sn and the H are 5.55 Å apart.", "Bader_charges_e": ["Sn +0.87", "H +0.00"], "one_electron_levels_in_the_gap_eV": {"HSE06": ["2.02: empty, 57% on Se, 34% on In, 8% on Sn"], "r²SCAN+rVV10 with spin–orbit coupling": ["1.70 (×2): empty", "1.99 (×2): empty"]}, "charge_correction_eV": 2.75, "nearest_atoms": ["Sn 1.02 0.58 1.36", "H -1.02 -0.58 -3.67", "Se -1.07 -0.63 -2.20", "Se -1.00 -0.59 2.48", "Se 0.97 2.85 2.58", "Se 2.96 -0.59 2.58", "In 1.20 0.69 -1.49", "In -3.38 0.74 -1.34", "In -1.05 -3.31 -1.35", "In 3.06 4.09 1.36", "In 5.08 0.60 1.36", "In -1.12 4.08 1.38", "In 2.98 -3.01 1.38"], "next_states_found": [{"higher_by_eV": {"HSE06": 0.13}, "net_spin_μB": 0, "structure": "One Sn lies 0.14 Å inwards and 0.27 Å sideways from a site of In, with 3 Se at 2.57 (×2) and 2.71 Å and 1 In at 2.92 Å. One H lies 1.00 Å beyond the sheet's outer plane of atoms, in line with a site of Se along the normal, with 1 Se at 1.47 Å. The Sn and the H are 3.34 Å apart."}]}, {"charge": 1, "method": "HSE06", "net_spin_μB": 1, "structure": "One Sn lies 0.17 Å inwards and 0.06 Å sideways from a site of In, with 2 Se at 2.60 Å and 1 In at 2.91 Å. From it, that site's other neighbours are 1 Se at 3.26 Å. One H lies 1.23 Å beyond the sheet's outer plane of atoms, leaning from its nearest atom, with 1 Se at 1.48 Å. The Sn and the H are 4.74 Å apart.", "largest_moments_μB": ["Sn 0.44", "In 0.12", "Se 0.07", "Se 0.06", "Se 0.06"], "Bader_charges_e": ["Sn +0.59", "H -0.04"], "one_electron_levels_in_the_gap_eV": {"HSE06": ["0.26: up, filled, 41% on Se, 34% on Sn, 21% on In", "1.38: down, empty, 36% on Se, 36% on Sn, 24% on In, 5% on H"], "r²SCAN+rVV10 with spin–orbit coupling": ["0.21: filled", "1.02: empty"]}, "charge_correction_eV": 0.69, "nearest_atoms": ["Sn 1.67 0.97 1.20", "H -1.67 -0.97 3.94", "Se -0.68 -0.39 3.00", "Se 1.68 3.21 2.51", "Se 3.62 -0.15 2.51", "In 1.74 1.01 -1.71", "In -0.46 -2.63 1.51", "In -2.52 0.92 1.51", "Se -2.48 -3.80 2.71", "Se -4.54 -0.25 2.71", "In -0.43 4.44 1.37", "In 3.63 -2.58 1.37", "In 5.73 0.99 1.30", "In 3.72 4.47 1.30", "In -4.49 -2.59 1.45"], "next_states_found": [{"higher_by_eV": {"HSE06": 0.18}, "net_spin_μB": 1, "structure": "One Sn lies 0.23 Å inwards and 0.09 Å sideways from a site of In, with 2 Se at 2.61 Å and 1 In at 2.89 Å. From it, that site's other neighbours are 1 Se at 3.77 Å. One H lies 0.48 Å beyond the sheet's outer plane of atoms, leaning from its nearest atom, with 1 Se at 1.48 Å. The Sn and the H are 2.59 Å apart."}, {"higher_by_eV": {"HSE06": 0.19}, "net_spin_μB": 1, "structure": "One Sn lies 0.12 Å sideways from a site of In, with 3 Se at 2.64 (×2) and 2.75 Å and 1 In at 2.95 Å. One H lies 1.00 Å beyond the sheet's outer plane of atoms, in line with a site of Se along the normal, with 1 Se at 1.47 Å. The sheet bends by 0.2 Å across the cell. The Sn and the H are 5.41 Å apart."}]}, {"charge": 0, "method": "HSE06", "net_spin_μB": 0, "structure": "One In lies 2.03 Å outwards from a site of In, with 1 H at 1.72 Å and 3 Se at 2.63 Å. One Sn lies 0.35 Å inwards from a site of In, with 3 Se at 2.72 Å. One H lies 2.51 Å beyond the sheet's outer plane of atoms, in line with a site of In along the normal, with 1 In at 1.72 Å. The two sites are 2.80 Å apart, one above the other. The Sn and the H are 6.20 Å apart.", "Bader_charges_e": ["In +1.16", "Sn +0.81", "H -0.31"], "one_electron_levels_in_the_gap_eV": {"HSE06": [], "r²SCAN+rVV10 with spin–orbit coupling": ["0.00 (×2): filled"]}, "nearest_atoms": ["In 0.00 0.01 -3.50", "Sn 0.00 0.00 0.98", "H 0.00 -0.01 -5.22", "Se 0.00 2.22 2.55", "Se -1.92 -1.11 2.56", "Se 1.92 -1.11 2.56", "Se 0.00 2.56 -2.85", "Se 2.20 -1.27 -2.82", "Se -2.21 -1.27 -2.83", "In -2.01 3.47 1.36", "In -4.01 0.00 1.36", "In 4.01 0.00 1.37", "In 2.01 3.47 1.36", "In 2.00 -3.47 1.37", "In -2.01 -3.47 1.37", "In -2.04 3.48 -1.45", "In 2.04 3.48 -1.44", "In -4.03 0.03 -1.44", "In 4.03 0.03 -1.43", "In -1.99 -3.50 -1.43", "In 1.99 -3.50 -1.43"], "next_states_found": [{"higher_by_eV": {"HSE06": 0.08}, "net_spin_μB": 0, "structure": "One In lies 2.08 Å outwards from a site of In, with 1 H at 1.72 Å and 3 Se at 2.61 and 2.64 (×2) Å. One Sn lies 0.40 Å inwards and 0.08 Å sideways from a site of In, with 3 Se at 2.75 Å. One H lies 2.52 Å beyond the sheet's outer plane of atoms, leaning from its nearest atom, with 1 In at 1.72 Å. The two sites are 2.80 Å apart, one above the other. The Sn and the H are 6.18 Å apart."}, {"higher_by_eV": {"HSE06": 0.14}, "net_spin_μB": 0, "structure": "One Sn lies 0.23 Å sideways from a site of In, with 2 Se at 2.68 Å and 1 In at 2.86 Å. From it, that site's other neighbours are 1 Se at 3.27 Å. One H lies 1.26 Å beyond the sheet's outer plane of atoms, leaning from its nearest atom, with 1 Se at 1.49 Å. The sheet bends by 0.2 Å across the cell. The Sn and the H are 4.76 Å apart."}]}], "lowest_neutral_shapes_of_the_search": [{"method": "r²SCAN+rVV10, roughly, in the small cell", "above_the_lowest_eV": 0.0, "net_spin_μB": 0, "structure": "One In lies 2.05 Å outwards from a site of In, with 1 H at 1.72 Å and 3 Se at 2.61 and 2.63 (×2) Å. One Sn lies 0.38 Å inwards from a site of In, with 3 Se at 2.73 Å. One H lies 2.51 Å beyond the sheet's outer plane of atoms, in line with a site of In along the normal, with 1 In at 1.72 Å. The two sites are 2.78 Å apart, one above the other. The Sn and the H are 6.17 Å apart."}, {"method": "r²SCAN+rVV10, roughly, in the small cell", "above_the_lowest_eV": 0.09, "net_spin_μB": 0, "structure": "One In lies 2.10 Å outwards and 0.06 Å sideways from a site of In, with 1 H at 1.71 Å and 3 Se at 2.58 and 2.63 (×2) Å. One Sn lies 0.48 Å inwards and 0.14 Å sideways from a site of In, with 3 Se at 2.73 and 2.75 (×2) Å. One H lies 2.54 Å beyond the sheet's outer plane of atoms, in line with a site of In along the normal, with 1 In at 1.71 Å. The two sites are 2.78 Å apart, one above the other. The Sn and the H are 6.11 Å apart."}, {"method": "r²SCAN+rVV10, roughly, in the small cell", "above_the_lowest_eV": 0.46, "net_spin_μB": 0, "structure": "One Se lies 0.84 Å outwards and 0.93 Å sideways from a site of Se, with 1 H at 1.47 Å and 2 In at 2.74 Å. One Sn lies 0.10 Å inwards and 0.34 Å sideways from a site of In, with 2 Se at 2.71 Å and 1 In at 2.84 Å. One H lies 0.96 Å outwards and 0.54 Å sideways from a site of Se, with 1 Se at 1.47 Å. The two sites are 2.64 Å apart. The Sn and the H are 2.78 Å apart."}, {"method": "r²SCAN+rVV10, roughly, in the small cell", "above_the_lowest_eV": 0.75, "net_spin_μB": 0, "structure": "One Sn lies 0.87 Å outwards from a site of In, with 1 H at 1.74 Å, 3 Se at 2.63 and 2.65 (×2) Å and 1 In at 3.09 Å. One H lies 1.34 Å beyond the sheet's outer plane of atoms, in line with a site of In along the normal, with 1 Sn at 1.74 Å. The Sn and the H are 1.73 Å apart."}], "the_same_neutral_atoms_as_another_defect": {"lower_by_eV": {"HSE06": 0.02, "r²SCAN+rVV10": 0.14}, "method": "HSE06", "net_spin_μB": 0, "structure": "One Sn lies 0.28 Å inwards and 0.46 Å sideways from a site of In, with 1 H at 1.86 Å, 3 Se at 2.61 (×2) and 2.97 Å and 1 In at 2.82 Å. One H lies 0.49 Å from the sheet's middle plane, leaning from its nearest atom, with 1 Sn at 1.86 Å. The Sn and the H are 1.86 Å apart."}, "run_times": ["r²SCAN+rVV10 single point in our DFT code (36 atoms): 12 s on 4 vCPUs (AMD EPYC).", "r²SCAN+rVV10 rough relaxations of the search, up to eight in turn, in our DFT code, 20 runs (37 atoms): 110 to 1,821 s each on 4 vCPUs (AMD EPYC, AMD EPYC 9755).", "relaxations with a learned potential, and not DFT (37 atoms): 14 s on one shared H100.", "r²SCAN+rVV10 single point in our DFT code, 4 runs (144 to 145 atoms): 93 to 242 s each on 16 vCPUs (AMD EPYC, AMD EPYC 9755, Intel Xeon 6975P-C).", "r²SCAN+rVV10 relaxation in our DFT code, 8 runs (145 atoms): 341 to 692 s each on 16 vCPUs (AMD EPYC 9755, Intel Xeon 6975P-C).", "r²SCAN+rVV10 relaxation in our DFT code, in which at least one calculation stopped for want of memory, 8 runs (145 atoms): 210 to 332 s each on 16 vCPUs (AMD EPYC 9755).", "r²SCAN+rVV10 relaxation in our DFT code, 8 runs (145 atoms): 20 to 45 s each on one H100.", "HSE06 single point in our DFT code (144 atoms): 19 s on one H100.", "HSE06 relaxation in our DFT code, 18 runs (145 atoms): 19 to 60 s each on one H100.", "r²SCAN+rVV10 search for a lower electronic state in our DFT code, in which at least one calculation stopped for want of memory, 7 runs (145 atoms): 229 to 486 s each on 16 vCPUs (AMD EPYC 9755).", "r²SCAN+rVV10 search for a lower electronic state in our DFT code, 7 runs (145 atoms): 18 to 23 s each on one H100.", "HSE06 search for a lower electronic state in our DFT code, 7 runs (145 atoms): 70 to 89 s each on one H100.", "screened hybrid single point in our DFT code (144 atoms): 60 s on one H200.", "screened hybrid single point with a search for a lower electronic state in our DFT code, 4 runs (145 atoms): 95 to 251 s each on one H100.", "rev-vdW-DF2 single point in our DFT code (144 atoms): 96 s on 16 vCPUs (AMD EPYC).", "rev-vdW-DF2 relaxation with a search for a lower electronic state in our DFT code, 4 runs (145 atoms): 279 to 1,452 s each on 16 vCPUs (AMD EPYC 9755, Intel Xeon 6975P-C).", "r²SCAN+rVV10 spin–orbit single point in our DFT code (144 atoms): 19 s on one H200.", "r²SCAN+rVV10 spin–orbit single point with a search for a lower electronic state in our DFT code, 4 runs (145 atoms): 21 to 73 s each on one H100.", "r²SCAN+rVV10 single point in our DFT code, in which at least one calculation stopped for want of memory, 2 runs (145 atoms): 246 to 267 s each on 16 vCPUs (AMD EPYC 9755).", "r²SCAN+rVV10 single point in our DFT code, 2 runs (145 atoms): 15 to 23 s each on one H100."]}